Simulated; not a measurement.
{"formula": "Ba3SrF8", "space_group": "I4/mmm", "property": "band gap", "method": {"name": "HSE06, without phonons or spin–orbit coupling, but for the values that name the coupling", "program": "dft"}, "notes": ["Coordinates of k are in the reciprocal axes of the conventional cell."], "structure": {"cell": {"a": 6.097, "c": 12.177}, "sites": [["Ba", "2a", 0, 0, 0], ["Ba", "4d", 0, 0.5, 0.25], ["Sr", "2b", 0, 0, 0.5], ["F", "16m", 0.2416, 0.2416, 0.3788]], "relaxed_in": "r²SCAN", "starting_structure": "a calculated one, made by putting other elements into a structure from the Materials Project or the Crystallography Open Database and relaxing it with the learned potential PET-OMat"}, "values": {"band_gap_eV": 8.67, "gap_type": "indirect", "valence_top_at": "zone-boundary point k = (0.5, 0.5, 0)", "conduction_bottom_at": "Γ", "least_direct_gap_eV": 8.83, "least_direct_gap_at": "Γ", "band_gap_with_spin_orbit_eV": 8.66}, "ground_state": {"method": "r²SCAN", "program": "dft", "energy_above_hull_meV_per_atom": 10, "band_gap_eV": 7.29, "magnetic_order": "none"}, "notes_on_the_results": {"notes": ["The gap with spin–orbit coupling is HSE06's, less the 0.01 eV that the coupling takes from the gap in r²SCAN on this structure."], "on_the_method": {"known_error": "In our tests on 19 halides to which it gave over 6 eV, HSE06 was 2 eV narrower than the measured gap on average."}}, "run_times": {"this_property": ["HSE06 single point with band energies (12 atoms, 3×3×3 k-mesh, bands at 6 k-points): 14 s on 16 vCPUs (AMD EPYC).", "r²SCAN+SOC single point with band energies (12 atoms, 75 k-points, with a search for the band edges over many further k-points): 15 s on 16 vCPUs (AMD EPYC).", "Together these used 7.7 vCPU-minutes.", "Of these, the runs added for a study of the band edges with spin–orbit coupling (methods run: r²SCAN+SOC) used 4.0 vCPU-minutes.", "A calculation may also rest on runs that weren't added for it."]}}